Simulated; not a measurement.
{"formula": "CaIrZn3", "space_group": "P4/nmm", "property": "surface energy and work function", "of": {"face": "(1 1 0)", "terminations": ["IrZn2, with CaZn at 2.17 Å beneath it as cut", "CaZn, with IrZn2 at 2.17 Å beneath it as cut"]}, "method": {"name": "r²SCAN on a slab", "program": "dft", "known_error": "In our r²SCAN tests, work functions were 0.2 eV too low on average and up to 0.7 (37 faces of 16 crystals), and five elements' mean surface energies within 21% of measurement; compounds' are untested."}, "notes": ["The surface stress is rough: in our test on one face of a metal, it went from 0.8 to 1.9 N/m with the mesh and the thickness.", "The cut breaks 18.0 Ca–Zn (3.22 to 3.35 Å), 13.5 Zn–Zn (2.67 to 3.06 Å), 9.0 Ca–Ir (3.38 Å) and 4.5 Ir–Zn (2.44 Å) bonds per nm², for the two new faces together.", "The slab's two sides differ, so its energy and stress are their means, and any pair of numbers is in the order of the terminations.", "The slab is bare and stoichiometric. A learned potential (PET-OMat) chose its cut and starting positions, from which r²SCAN relaxed it, with its middle held. A reconstruction may have been missed, and no other thickness was tried.", "The values leave out spin–orbit coupling."], "structure": {"origin_choice": 2, "cell": {"a": 6.128, "c": 5.12}, "sites": [["Ca", "2a", 0.75, 0.25, 0], ["Ir", "2c", 0.25, 0.25, 0.2792], ["Zn", "2c", 0.25, 0.25, 0.804], ["Zn", "4e", 0, 0, 0.5]], "relaxed_in": "r²SCAN", "starting_structure": "a calculated one from the Open Quantum Materials Database", "slab": {"atoms": 30, "thickness_A": 13.0, "surface_cell": {"a": 5.12, "b": 8.67, "gamma": 90.0}}}, "values": {"mean_surface_energy_J_per_m2": 1.12, "work_function_eV": [4.44, 3.44], "mean_tensile_surface_stress_averaged_over_directions_N_per_m": 0.6, "outer_atoms_move_out_from_slab_middle_A": [{"Ir": -0.11, "Zn": 0.09}, {"Zn": -0.03, "Ca": -0.35}]}, "ground_state": {"method": "r²SCAN", "program": "dft", "energy_above_hull_meV_per_atom": 40, "magnetic_order": "none"}, "notes_on_the_results": {"notes": ["Another cut of this face gives 0.75 J/m²."]}, "run_times": {"this_property": ["The learned potential PET-OMat, first guess at the structure, which DFT may not use (10 atoms): 9 s on 4 vCPUs (AMD EPYC).", "The learned potential PET-OMat, screening and relaxations of candidate slabs, 3 runs (at most 112 atoms): from 49 s (1 face) to 6.7 min (12 faces) on 16 vCPUs, summing to 8.7 min.", "r²SCAN relaxation in a fixed cell, 6 runs (cell with vacuum): from 34 s (30 atoms, 36 k-points, 5 steps) to 5.1 min (30 atoms, 40 k-points, 16 steps) on 16 vCPUs (Intel Xeon), summing to 11 min.", "r²SCAN single point, 10 runs: from 15 s (10 atoms, 1,053 k-points) to 2.5 min (30 atoms, 77 k-points, cell with vacuum) on 16 vCPUs (Intel Xeon), summing to 10 min.", "Together these used 8.1 vCPU-hours.", "These runs were for 6 cuts of its faces together."]}}